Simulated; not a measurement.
{"formula": "YScAu6", "space_group": "C2/m", "property": "orbital make-up of the electronic states", "method": {"name": "r²SCAN, with Löwdin's projections of the states", "program": "our DFT code", "known_error": "In our tests on 61 crystals, our DFT code and VASP agreed within 0.05 eV on a centre and 1 point on a share nine times in ten, but another choice of orbitals often changes a share by 10 to 60% of itself, and typically moves a centre by 0.1 eV, or by 0.3 for an early metal's d and 0.7 for a metal's p."}, "notes": ["Our DFT code projects the states on free atoms' orbitals, made orthogonal by Löwdin's method, and our own script averages over energy, so counts and shares are approximate.", "A shell's centre is the mean energy of the middle 80% of its filled states, over all its element's atoms, and its marks are the means around their 10% and 90% points. Its count includes its share of the bonds, so a formally empty shell has one too.", "Energies are from the Fermi level, and states are counted down to −12 eV, or −17 for Y 4d and Sc 3d. A shell may have gaps between its marks, so its centre is a mean and needn't be a level. Weight in a distant band can pull a mark far out, and the centre too.", "Densities of states are of both spins, and are converged to about 5%, except beside narrow peaks and in dips. Those at the Fermi level are averaged over about 0.1 eV, so beside a steep edge they take in its tail.", "The d shells of Y and Sc are wide enough to take in part of the neighbours' states, so their weight in the filled states and at the Fermi level can be too high.", "These states are calculated without spin–orbit coupling, which would split Au 5d."], "caution": "Some of these results are doubtful; see the notes after them.", "values": {"filled_shells": {"Y 4d": {"electrons_per_atom": 2.2, "centre_eV": -3.26, "lower_mark_eV": -6.4, "upper_mark_eV": -0.3}, "Sc 3d": {"electrons_per_atom": 1.8, "centre_eV": -2.84, "lower_mark_eV": -6.3, "upper_mark_eV": -0.2}, "Au 5d": {"electrons_per_atom": 9.7, "centre_eV": -4.71, "lower_mark_eV": -6.2, "upper_mark_eV": -3.1}}, "states_at_the_fermi_level_per_eV_per_atom": 0.43, "mean_states_per_eV_per_atom_in_ranges_from_the_fermi_level": {"−1.5 to 0 eV": 0.37, "−0.3 to 0 eV": 0.43, "0 to 0.3 eV": 0.42, "0 to 1.5 eV": 0.44}, "shares_at_the_fermi_level_percent": {"Sc 3d": 24, "Y 4d": 22, "Au 5d": 13, "the rest": 41}, "states_at_the_fermi_level_per_eV_per_atom_of_its_element": {"Y 4d": 0.75, "Sc 3d": 0.84, "Au 5d": 0.072}}, "structure": {"cell": {"a": 9.077, "b": 4.359, "c": 8.706, "beta": 118.35}, "sites": [["Y", "2a", 0, 0, 0], ["Sc", "2c", 0, 0, 0.5], ["Au", "4i", 0.2467, 0, 0.8607], ["Au", "4i", 0.2524, 0, 0.3844], ["Au", "4i", 0.4935, 0, 0.2522]], "relaxed_in": "r²SCAN", "starting_structure": "a calculated one from the Alexandria database"}, "ground_state": {"method": "r²SCAN", "program": "our DFT code", "energy_above_hull_meV_per_atom": 58, "magnetic_order": "none"}, "notes_on_the_results": {"notes": ["Within 1.5 eV of the Fermi level the density of states, per eV and atom and averaged over about 0.1 eV, is highest (0.58) at +0.90 eV. Within 1.5 eV of the Fermi level it is lowest (0.24) at the lower end of that range.", "The rest of the states lies in shells that aren't named, such as most elements' outer s, or in no orbital, as between the atoms. At the Fermi level it is so large that the named shells are a poor description. Most metals' empty p shells aren't projected on, so their neighbours' counts and shares take in part of that weight.", "The remaining notes are on the crystal's structure and ground state.", "Another structure of this formula, one from OQMD in space group Pmm2, lies 45 meV per atom below the crystal."]}, "run_times": {"this_property": ["Our DFT code, r²SCAN single point with density of states (8 atoms, 9×9×9 k-mesh, 17×17×17 k-mesh for the density of states): 93 s on 16 vCPUs (Intel Xeon)."]}}